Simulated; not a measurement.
{"formula": "Y8RuAg2", "space_group": "C2/m", "property": "Bader charges", "method": {"name": "r²SCAN, with Bader's analysis of the density", "program": "our DFT code", "known_error": "In our tests on over 100 crystals, our DFT code's and VASP's mean charges of an element differed by 0.01 e in the median, and by about 0.3 e at most, in perchlorates, where our DFT code's match a calculation with all the electrons."}, "notes": ["Sites are numbered by element in the order of the structure's list, and are given only where an element's atoms differ by 0.05 e or more.", "A Bader charge is not an oxidation state: in a salt it's usually smaller, and in an alloy it also counts how the atoms share the space.", "Our own script averages the atoms' charges, and gives any maximum of the density on a bond between two like atoms of a non-metal or metalloid to those atoms.", "Electrons between the atoms, as in an electride, count as an atom's unless the density has a maximum there."], "caution": "The crystal's structure or ground state is in some doubt; see the notes after the results.", "structure": {"cell": {"a": 17.446, "b": 5.262, "c": 6.834, "beta": 108.13}, "sites": [["Y", "4i", 0.0897, 0, 0.4295], ["Y", "4i", 0.1604, 0, 0.9678], ["Y", "4i", 0.3022, 0, 0.6928], ["Y", "4i", 0.4713, 0, 0.2055], ["Ru", "2a", 0, 0, 0], ["Ag", "4i", 0.3163, 0, 0.2857]], "relaxed_in": "r²SCAN", "starting_structure": "a calculated one from the Alexandria database"}, "values": {"mean_charges_e": {"Y": 1.14, "Ru": -3.67, "Ag": -2.72}, "charges_of_unlike_sites_e": {"Y1": 0.94, "Y2": 1.29, "Y3": 1.16, "Y4": 1.17}, "mean_basin_volumes_Å3": {"Y": 21.4, "Ru": 45.4, "Ag": 40.9}}, "ground_state": {"method": "r²SCAN", "program": "our DFT code", "energy_above_hull_meV_per_atom": 44, "magnetic_order": "ferromagnetic", "kind_of_order_is_decided_in_this_method": false}, "notes_on_the_results": {"notes": ["The remaining notes are on the crystal's structure and ground state.", "The magnetic order is undecided, since a rougher run with opposed spins, which are slight within the atomic spheres, ended near or below parallel spins and wasn't followed up. DFT often gives a metal weak moments that the real one lacks, so this one's may not be real."]}, "run_times": {"this_property": ["Our DFT code, r²SCAN single point with Bader charges (11 atoms, 320 k-points, spin-polarised): 67 s on 16 vCPUs (AMD EPYC)."]}}